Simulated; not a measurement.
{"material": "perovskite SrTiO₃ with 1 Nb for Ti and 1 N for O in 8 formula units, in the lowest arrangement found, stress-free", "wanted": "its permittivity, soft modes and gap, as a capacitor's dielectric", "series": ["perovskite SrTiO₃ with n times 1 Nb for Ti and 1 N for O, in the lowest arrangement found, stress-free: the share changes", "perovskite SrTiO₃ with 1 M for Ti and 1 N for O in 8 formula units, in the lowest arrangement found, stress-free: M changes", "perovskite ATiO₃ with 1 Nb for Ti and 1 N for O in 8 formula units, in the lowest arrangement found, stress-free: A changes", "perovskite SrMO₃ with 1 Nb for M and 1 N for O in 8 formula units, in the lowest arrangement found, stress-free: M changes"], "method": "Plane-wave PAW DFT in VASP 6.6.1 (a patched build, r10), at 0 K and without spin, in a neutral periodic cell, Sr₈Ti₇NbO₂₃N. It has a cutoff of 600 eV, mostly the GW potentials, a correction for Pulay stress, and 8 k-points, moved a quarter of a step off Γ. The learned potential PET-MAD relaxed all 3 distinct arrangements of the added and missing atoms. It then searched for distortions from 40 shaken starts, and PBEsol relaxed its lowest minimum. Each functional relaxed the atoms and the lattice itself, and went on downhill wherever a vibration at Γ was unstable, alone or with a strain, whose stiffness was taken from the learned potential. So only distortions with this cell's period were tried. PBEsol then relaxed the cell again from the forms into which a field of 1 MV/cm, in any functional, had switched it while storing under a quarter of its work. The forms that the field gave in r²SCAN+rVV10 and the LDA were also relaxed in their own functional. None ended in another form of this phase that was clearly lower. Force constants are by central differences: along all 117 directions in PBEsol, and along the soft and polar ones (18 in r²SCAN+rVV10 and 27 in the LDA) in the others, with PBEsol's between the rest. Optical permittivities and Born charges are by perturbation theory, which VASP doesn't have for meta-GGAs. So each permittivity that is labelled r²SCAN+rVV10 has that functional's structure and forces, but PBEsol's optical part and Born charges on that structure. For fields of 1 MV/cm, the atoms are relaxed at fixed strain under the field's forces on their zero-field Born charges, with the symmetry that the field leaves. Gaps are on a finer mesh through Γ. A hybrid's is for the r²SCAN+rVV10 structure, as PBEsol's gap there plus the hybrid's change from it on a coarse mesh. The dielectric-dependent hybrid is PBE0 with its share of exact exchange set to 1 over PBEsol's mean optical permittivity there.", "definitions": "Permittivities are relative and at fixed strain, for one domain with classical ions at 0 K, and have no part from moving walls, hopping defects or carriers. a, b and c are the conventional axes of the ideal perovskite structure, as this cell deforms them. Where it shears them, values along a, b and c are along the three perpendicular directions that lie nearest to them. A mean is a third of the trace. A numerical range is for every force constant being 0.1 eV/Å² stiffer or softer, and a permittivity is given as over a value where a direction that carries a dipole is too flat to resolve. The permittivity between two fields is the change in electric displacement over the change in field, each applied to the relaxed cell. An axis's soft mode is the lowest transverse vibration that gives at least a tenth of the ions' permittivity along it, or else the one that gives most. Where several give about a tenth, a slight change in the forces can change which that is. A negative frequency is an imaginary one. A polar distortion is one that allows a polarisation which the ions on their ideal sites wouldn't, and may be only a dopant's off-centring. Shifts are from the nearest ideal sites, less the anions' mean shift. Their polarisation has no part from the electrons, and includes that of the atoms that move around a dopant or vacancy, which isn't ferroelectricity. Space groups hold within 0.012 Å, and coordinations are Hoppe's effective ones. A cell's framework is the bonds of the cations on Ti's sites, up to 1.3 times each one's mean length. The cell counts as its phase while it keeps most of the ideal framework's bonds, gains few others, and keeps roughly its shape, so it may be tilted, distorted, or rebuilt around a dopant.", "known_errors": ["Against measurements, where the first method is judged by marks that were set beforehand. In these checks alone, a cell with any polar distortion counts as having a 1/ε of 0, since none of the measured crystals is ferroelectric.", "1/ε of titanates and KTaO₃ at room temperature, in r²SCAN+rVV10, PBEsol and the LDA: 5 values are off by a mean 46%, 61% and 32%, or with signs −43%, −61% and −12% (mark 20%). That misses. Scored again afterwards, with each polar cell's own permittivity: 5 values are off by a mean 36%, 42% and 32%, or with signs −33%, −41% and −12%.", "1/ε of rutile, titanates and BaZrO₃ under 50 K, in r²SCAN+rVV10, PBEsol and the LDA: 6 values are off by a mean 32%, 49% and 31%, or with signs −27%, −49% and −2.7% (mark 20%). That misses.", "1/ε between undoped oxides or their axes, in r²SCAN+rVV10, PBEsol and the LDA: 20 changes are off by 23%, 24% and 26% of their mean size (mark 50%); the sign is right in 20, 20 and 20 of 20 (mark 80%). That passes. Scored again afterwards, with each polar cell's own permittivity: 20 changes are off by 24%, 26% and 26% of their mean size; the sign is right in 20, 19 and 20 of 20.", "1/ε with doping or alloying, in rutile, perovskites and MgO, where Al in rutile has only a sign, in r²SCAN+rVV10, PBEsol and the LDA: 7 changes are off by 132%, 122% and 136% of their mean size (mark 50%); the sign is right in 8, 5 and 7 of 10 (mark 80%). That misses. Scored again afterwards, with each polar cell's own permittivity: 7 changes are off by 62%, 72% and 63% of their mean size; the sign is right in 8, 6 and 7 of 10.", "Whether a crystal, alloy or strained film is ferroelectric when cold, in r²SCAN+rVV10, PBEsol and the LDA: it's right in 17, 15 and 17 of 19 (mark 80%). That passes.", "SrTiO₃'s permittivity between ±1 MV/cm at room temperature, from a fit that is probably extrapolated, and which of two directions in rutile a field lowers more, in r²SCAN+rVV10, PBEsol and the LDA: 1 value is off by 39%, 54% and 17%, or with signs 39%, 54% and 17% (mark 30%); the sign is right in 1, 1 and 1 of 1 (mark 100%). That misses.", "Undoped oxides' soft modes at room temperature, in r²SCAN+rVV10, PBEsol and the LDA: 11 values are off by a mean 17%, 27% and 15%, or with signs −14%, −27% and −9% (mark 15%). That misses.", "Undoped oxides' lattice constants at room temperature, in r²SCAN+rVV10, PBEsol and the LDA: 12 values are off by a mean 0.2%, 0.3% and 1.2%, or with signs −0.2%, −0.3% and −1.2% (mark 0.5%). That passes.", "Undoped oxides' optical permittivity, which for the first method is PBEsol's on its structure, in r²SCAN+rVV10, PBEsol and the LDA: 7 values are off by a mean 15%, 16% and 15%, or with signs 15%, 16% and 15% (mark 10%). That misses.", "Undoped oxides' gaps, mostly optical ones, in HSE06, the dielectric-dependent hybrid, r²SCAN+rVV10, PBEsol and the LDA: 18 values are off by a mean 8%, 6%, 29%, 42% and 40%, or with signs −2.6%, 3.0%, −29%, −42% and −40% (mark 10%); 11 changes are off by 38%, 20%, 38%, 48% and 43% of their mean size (mark 50%); the sign is right in 10, 11, 10, 9 and 10 of 11 (mark 80%). That passes.", "Undoped SrTiO₃ is slightly ferroelectric here in r²SCAN+rVV10 and PBEsol, but not in the LDA, so a change that undoes this can raise its permittivity. The real crystal isn't polar even when cold, because of its ions' quantum motion, which is left out here.", "A ferroelectric cell's permittivity is that of one frozen domain. So a dopant or strain that makes it more polar can lower it here, and yet raise it at room temperature, by bringing the Curie point nearer. No such permittivity has a check against measurements.", "A finer k-mesh moved a soft mode's force constant by up to 0.1 eV/Å² in rutile, anatase and SrTiO₃, which is about 3% of a permittivity of 100, and 30% of one of 1,000. Equivalent axes can differ by as much. Four cases were repeated whole on finer meshes, which moved their gaps by under 1%.", "In the first 63 repeats in Quantum ESPRESSO, with other potentials, PBEsol's 1/ε differed by a median 3%. Soft crystals differed more: KTaO₃'s permittivity was about 330 here and 2,500 there, and BaO's 109 and 75.", "A doped cell is one arrangement, and not an average over them. So the arrangement, and the cell's shape, can decide the sign of a change, and of a trend with the share.", "The learned potential slightly favours polar forms. Of the first 135 cells that were searched again from another seed, two ended lower, by 1 and 4 meV per formula unit. "], "doubts": ["Some of these results are doubtful; see the notes after them."], "static_permittivity_along_a_b_c": {"r²SCAN+rVV10": [390, 70.3, 235], "PBEsol": [246, 82.8, 159], "LDA": [299, 117, 344]}, "mean_static_permittivity": {"r²SCAN+rVV10": 232, "PBEsol": 163, "LDA": 254}, "principal_static_permittivities": {"r²SCAN+rVV10": [68.6, 216, 411], "PBEsol": [80.1, 144, 264], "LDA": [115, 242, 404]}, "optical_permittivity_along_a_b_c": {"PBEsol on the r²SCAN+rVV10 structure": [6.22, 6.25, 6.17], "PBEsol": [6.18, 6.3, 6.11], "LDA": [6.27, 6.57, 6.28]}, "along a (the most polarisable axis in PBEsol)": {"static_permittivity's_numerical_range": {"r²SCAN+rVV10": [307, "no upper bound"], "PBEsol": [214, "no upper bound"], "LDA": [237, "no upper bound"]}, "permittivity_between_fields_of_±1_MV_per_cm": {"r²SCAN+rVV10": 208, "PBEsol": 230, "LDA": 200}, "polarisation_gained_in_each_field_uC_per_cm2": {"r²SCAN+rVV10": [24.31, 12.34], "PBEsol": [29.23, 11.33], "LDA": [10.55, 24.76]}, "energy_stored_in_each_field_J_per_cm3": {"r²SCAN+rVV10": [3.96, 4.44], "PBEsol": [3.2, 4.8], "LDA": [4.21, 5.4]}}, "soft_mode_along_a_b_c_per_cm": {"r²SCAN+rVV10": [37, 226, 37], "PBEsol": [37, 37, 37], "LDA": [35, 133, 35]}, "its_share_of_the_ions'_permittivity": {"r²SCAN+rVV10": [0.21, 0.37, 0.19], "PBEsol": [0.1, 0.14, 0.13], "LDA": [0.28, 0.24, 0.25]}, "the_cell's_lowest_and_highest_optical_vibration_per_cm": {"PBEsol": [37, 918]}, "gap_eV": {"r²SCAN+rVV10": 2.13, "PBEsol": 1.81, "LDA": 1.67, "HSE06": 3.16, "dielectric-dependent hybrid": 3.14}, "dielectric-dependent_hybrid's_share_of_exact_exchange": 0.161, "space_group": {"r²SCAN+rVV10": "P1, with a polar distortion", "PBEsol": "P1, with a polar distortion", "LDA": "P1, with a polar distortion"}, "a_b_c_A": {"r²SCAN+rVV10": [3.897, 3.962, 3.897], "PBEsol": [3.889, 3.956, 3.891], "LDA": [3.851, 3.917, 3.851]}, "angles_deg": {"r²SCAN+rVV10": [90.0, 90.0, 90.0], "PBEsol": [90.0, 90.0, 89.9], "LDA": [89.9, 90.0, 90.0]}, "volume_per_formula_unit_A3": {"r²SCAN+rVV10": 60.17, "PBEsol": 59.86, "LDA": 58.09}, "mean_polar_shift_of_Ti_along_a_b_c_A": {"r²SCAN+rVV10": [-0.026, 0.094, -0.038], "PBEsol": [-0.039, 0.093, -0.054], "LDA": [0.032, 0.06, -0.026]}, "polarisation_of_the_ions'_shifts_by_formal_charges_uC_per_cm2": {"r²SCAN+rVV10": 16.3, "PBEsol": 17.6, "LDA": 11.8}, "mean_angle_at_the_anions_that_join_octahedra_deg": {"r²SCAN+rVV10": 170.5, "PBEsol": 168.7, "LDA": 168.9}, "what_explains_them_in_r²SCAN+rVV10": {"by_element": {"Sr": {"mean_bond_A": 2.74, "shortest_bond_A": 2.549, "coordination": 11.2, "largest_shift_A": 0.12, "mean_PBEsol_born_charge_along_a_b_c_e": [2.53, 2.58, 2.53]}, "Ti": {"mean_bond_A": 1.95, "shortest_bond_A": 1.872, "coordination": 5.8, "largest_shift_A": 0.12, "mean_PBEsol_born_charge_along_a_b_c_e": [7.08, 6.65, 7.01]}, "Nb": {"mean_bond_A": 1.978, "shortest_bond_A": 1.845, "coordination": 5.6, "largest_shift_A": 0.16, "mean_PBEsol_born_charge_along_a_b_c_e": [7.32, 7.73, 7.26]}, "O": {"largest_shift_A": 0.27, "mean_PBEsol_born_charge_along_a_b_c_e": [-3.26, -2.97, -3.24]}, "N": {"largest_shift_A": 0.06, "mean_PBEsol_born_charge_along_a_b_c_e": [-2.17, -6.51, -2.13]}}, "framework's_bonds": {"ideal": 48, "lost": 0, "new": 0}, "valence_edge": {"over_the_mean_potential_at_the_oxygen_cores_eV": 122.5, "elements'_shares": {"O": 0.69, "N": 0.24}}, "conduction_edge": {"over_the_mean_potential_at_the_oxygen_cores_eV": 124.64, "elements'_shares": {"Ti": 0.86, "Nb": 0.08}}}, "changes": {"from": "perovskite SrTiO₃, stress-free", "1000 over the mean static permittivity": {"r²SCAN+rVV10": 2.8, "PBEsol": 3.1, "LDA": 2.4, "methods_agree_on_the_sign": "yes"}, "the permittivity between fields of ±1 MV/cm along the most polarisable axis": {"r²SCAN+rVV10": -31.0, "PBEsol": -37.0, "LDA": 5.0, "methods_agree_on_the_sign": "too close to tell"}, "the gap, in eV": {"r²SCAN+rVV10": -0.25, "PBEsol": -0.31, "LDA": -0.31, "HSE06": -0.33, "dielectric-dependent hybrid": -0.28, "methods_agree_on_the_sign": "yes"}}, "r²SCAN+rVV10_structure": {"cell_A": [[7.793, 0.002, 0.001], [0.002, 7.924, -0.002], [0.001, -0.002, 7.795]], "fractional_positions": {"Sr": "0.9953 0.0085 0.0008; 0.9959 0.0088 0.4948; 0.9987 0.4991 0.9992; 0.9975 0.4983 0.4981; 0.5016 0.0100 0.0012; 0.5023 0.0098 0.4953; 0.4990 0.5002 0.9974; 0.4982 0.4997 0.4974", "Ti": "0.2486 0.2589 0.2461; 0.2476 0.2540 0.7459; 0.2461 0.7577 0.2488; 0.7488 0.2587 0.2481; 0.7478 0.2591 0.7480; 0.7451 0.7572 0.2454; 0.7504 0.7576 0.7448", "Nb": "0.2499 0.7660 0.7490", "O": "0.2347 0.2407 0.0036; 0.0000 0.2477 0.2664; 0.2497 0.9945 0.2588; 0.2664 0.2557 0.4996; 0.9988 0.2461 0.7349; 0.2848 0.7495 0.0053; 0.0021 0.7462 0.2216; 0.2522 0.4952 0.2436; 0.2205 0.7336 0.4975; 0.9970 0.7443 0.7847; 0.2487 0.4929 0.7611; 0.7660 0.2488 0.0017; 0.5013 0.2453 0.2360; 0.7517 0.9958 0.2489; 0.7355 0.2444 0.5004; 0.5028 0.2506 0.7668; 0.7483 0.9945 0.7534; 0.7212 0.7447 0.0026; 0.5023 0.7479 0.2823; 0.7499 0.4959 0.2538; 0.7821 0.7494 0.5025; 0.5049 0.7387 0.7202; 0.7533 0.4954 0.7488", "N": "0.2529 0.9988 0.7449"}}, "notes_on_the_results": {"doubts": ["In r²SCAN+rVV10, PBEsol and the LDA a vibration that carries a dipole is so soft that the static permittivity along a (the most polarisable axis in PBEsol) is uncertain by more than 20%.", "In r²SCAN+rVV10, PBEsol and the LDA a field of 1 MV/cm seems to switch the cell to another polarisation or form, so the permittivity between the fields includes that jump, and may not be reversible.", "In r²SCAN+rVV10, PBEsol and the LDA the cell is polar, so its permittivity may be a frozen ferroelectric's, and far from that at room temperature."]}, "run_times": ["a search with the learned potential PET-MAD (40 atoms): 332 s on 16 vCPUs (Intel Xeon).", "PBEsol relaxation in VASP, 5 runs (40 atoms): 869 to 1,122 s each on 32 vCPUs (AMD EPYC, Intel Xeon).", "PBEsol forces on displaced atoms in VASP, 13 runs (40 atoms): 1,096 to 2,124 s each on 32 vCPUs (AMD EPYC, Intel Xeon).", "r²SCAN+rVV10 relaxation in VASP, 6 runs (40 atoms): 1,051 to 1,614 s each on 32 vCPUs (AMD EPYC, Intel Xeon).", "PBEsol permittivity and Born charges by perturbation theory in VASP, 2 runs (40 atoms): 1,489 to 2,676 s each on 32 vCPUs (AMD EPYC).", "r²SCAN+rVV10 forces on displaced atoms in VASP, 7 runs (40 atoms): 897 to 1,435 s each on 32 vCPUs (AMD EPYC, Intel Xeon).", "r²SCAN+rVV10 relaxation under constant forces in VASP, 8 runs (40 atoms): 985 to 1,619 s each on 32 vCPUs (AMD EPYC, Intel Xeon).", "PBEsol relaxation under constant forces in VASP, 3 runs (40 atoms): 721 to 1,246 s each on 32 vCPUs (AMD EPYC).", "LDA relaxation in VASP, 4 runs (40 atoms): 149 to 1,260 s each on 32 vCPUs (AMD EPYC, Intel Xeon).", "LDA forces on displaced atoms in VASP, 7 runs (40 atoms): 164 to 1,838 s each on 32 vCPUs (AMD EPYC, Intel Xeon).", "LDA permittivity and Born charges by perturbation theory in VASP (40 atoms): 1,463 s on 32 vCPUs (AMD EPYC).", "LDA relaxation under constant forces in VASP, 2 runs (40 atoms): 681 to 1,110 s each on 32 vCPUs (AMD EPYC).", "r²SCAN+rVV10 levels on a fine mesh in VASP (40 atoms): 947 s on 32 vCPUs (AMD EPYC).", "PBEsol levels on a fine mesh in VASP, 2 runs (40 atoms): 338 to 779 s each on 32 vCPUs (AMD EPYC, Intel Xeon).", "LDA levels on a fine mesh in VASP (40 atoms): 534 s on 32 vCPUs (AMD EPYC).", "HSE06 single point in VASP (40 atoms): 945 s on 32 vCPUs (Intel Xeon).", "dielectric-dependent hybrid single point in VASP (40 atoms): 873 s on 32 vCPUs (AMD EPYC)."]}